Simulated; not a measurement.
{"property": "core-level binding energies and their shifts (XPS)", "surface": "hydroxylated monoclinic HfO₂(001), with 7.6 bridging OH per nm²", "species": "NH3 (ammonia), adsorbed whole. Its N is bonded to 1 Hf of the surface. It donates 1 hydrogen bond.", "structure_from": "r²SCAN+rVV10 in our DFT code relaxed it, after a search with a learned potential. It's the lowest structure found in which the adsorbate stays whole, and its reactions, which may lead lower, weren't searched for. In that functional it lies at -1.19 eV from the clean slab and the free adsorbate.", "series": ["Core levels after adsorption of the hydrides of C, N, O and F on hydroxylated monoclinic HfO₂(001), with 7.6 bridging OH per nm², changing the element", "Core levels after adsorption of the hydrides of group 15 on hydroxylated monoclinic HfO₂(001), with 7.6 bridging OH per nm², changing the element", "Core levels after adsorption of NHx on hydroxylated monoclinic HfO₂(001), with 7.6 bridging OH per nm², changing the number of H", "Core levels after adsorption of NH3 on hydroxylated HfO₂, changing its form and face", "Core levels after adsorption of NH3 on monoclinic HfO₂(001), changing how the surface is ended"], "slab": "The slab was cut from the bulk crystal, with 4 trilayers, of which the lowest is held. Water was split on it, at places that were sought with the learned potential PET-MAD and ranked in r²SCAN+rVV10. Its back has the same ending, which is held too. Here its cell has 19 H, 72 O, 32 Hf and N in all, on 1.06 nm², which makes 0.95 of the added species per nm².", "definition": "A binding energy is the energy that takes one electron out of that atom's core shell, with the other electrons relaxed and the nuclei held, as in the main line of an X-ray photoelectron spectrum (XPS). It counts from the clean face's vacuum level, with the substrate's own lines held where they are on the clean face, as spectra are aligned in practice. A measured spectrum counts from the sample's Fermi level, and so lies several eV lower, so it's the distances between the lines here, the substrate's included, that compare with one. A shift is this line less the other, so that a positive one is a higher binding energy. Its initial-state part is the change in the depth of the shell's Kohn–Sham level without a hole, and its final-state part is the rest, which is negative where the hole is better screened. Satellites, multiplets and vibrations are left out.", "method": "Plane-wave PAW DFT in VASP 6.6.1, in r²SCAN, HSE06 and PBEsol, all on that one structure, with a cutoff of 450 eV, real-space projectors, Gaussian smearing of 0.05 eV, the Γ point, and the Coulomb kernel cut off across the vacuum. The PAW files are H, O, Hf_sv_GW and N_GW. Each energy is the difference of two self-consistent total energies, with and without the hole (ΔSCF). The hole is spherical and has no spin, and the rest of the core is frozen. The runs have no spin. The electron leaves the slab. Our own classical correction turns the thin slab, with a hole in every cell, into a thick solid with one hole. It treats the hole as a charge in a layered dielectric (after Komsa and Pasquarello, Phys. Rev. Lett. 110, 095505, 2013), whose permittivity is the slab's own answer to a field in r²SCAN. With a hole the bands' fillings are held, with few or no empty bands, so VASP's warnings of too few bands and of their order are expected. The energy is minimised until a step gains under 3 meV, or for at most 16 steps (twice, if those still gain over 30), in PBEsol from the ground state's orbitals, and then in each other functional from the last one's. That aims at the state which grows out of the ground state, though where the hole pulls an empty level down, electrons can drift into it. Charges are Bader's, from critic2, and count the hole's own. They're only a rough guide to a shift, since a hole makes its atom's basin swell, and the border between two atoms of one element moves easily. So a species' gain of Bader electrons overstates what the hole draws from the slab, most of all where its atom is bonded to the surface. A bond here is a distance within about 0.4 Å of the sum of two covalent radii.", "scale": "The calculation gives only differences, so each functional is made to match one measured line of each element, which no shift depends on: N 1s at 405.52 eV in NH3 gas (as given by Jana and Herbert, 2023); Hf 4f7/2 at 14.2 eV from the Fermi level in hafnium (as given by the X-Ray Data Booklet), with HSE06 made to match r²SCAN on HfCl4 gas instead; O 1s at 539.9 eV in H2O gas (as given by Ozaki et al., 2016). ", "known_errors": "Our lab check was on OH, water and small molecules on oxides, half of them on TiO₂. r²SCAN missed 14 measured shifts between two lines of one element in one sample by 0.30 eV on average, or 11% of their mean size (HSE06 by 0.31 eV and PBEsol by 0.29 eV), and by 1.1 at most, and had the right sign in 14 of the 14 of 0.2 eV or more. It missed 4 distances between lines of unlike elements by 0.34 eV on average, or 0.16% (HSE06 by 0.26 eV and PBEsol by 0.53 eV), and by 0.5 at most. That met our own marks. It had no case like this one, with such a species on this sort of substrate, so these values' errors may be larger. A transition metal's own line in a compound is less sure: r²SCAN missed 6 measured shifts of Ti, Cr, Fe and Co between gases by 0.45 eV on average, or 18% (HSE06 by 0.30 eV). The scale of Hf is set in a metallic crystal, and carries over to other materials less well. On such scales r²SCAN's binding energies of gases were off from measurements by -0.1 to +0.1 eV for Sn, -1.2 to -0.3 eV for Ti, -1.1 to -0.3 eV for Cr, +0.3 to +0.4 eV for Fe and +0.2 to +0.9 eV for Co (at most 0.3%), and no other element was tested. A distance between such a line and another element's has that error too, and shifts between like compounds should be surer. On the molecules by which we chose the PAW files, r²SCAN's shifts differed on average from those of all-electron PySCF, whose whole core relaxes, by 0.04 eV for N (1%; 8 molecules; 0.02 eV in the final-state part alone), 0.04 eV for Hf (2%; 3 molecules; 0.25 eV in the final-state part alone) and 0.03 eV for O (2%; 8 molecules; 0.05 eV in the final-state part alone). In tests on a few insulators and semiconductors, a line moved by 0.03 eV on average and 0.16 at most with the holes twice as far apart, at the same coverage (21 holes, in PBEsol); by 0.03 eV on average and 0.10 at most with a thicker slab (9 holes, in PBEsol); by 0.01 eV on average and 0.08 at most with a finer k-mesh (15 holes, in PBEsol); by 0.03 eV on average and 0.13 at most with a cutoff of 600 eV and exact projectors (9 holes, in r²SCAN). Between our thin slabs of one compound, the distance of the substrate's own lines from each other varies by up to about 0.4 eV (0.7 in SrTiO₃). No shift of a surface species from a free molecule was checked against measurements, and such a one also has the error of the face's vacuum level. The lines are for this coverage, and include the field of the species in the other cells. In three PBEsol tests outside metals, a quarter of the coverage moved a line by 0.14 to 0.37 eV, or 14 to 27% of the species' change to the vacuum level. A line also depends on its structure: bonds 0.02 Å shorter moved one molecule's Hf 4f by 0.22 eV.", "substrate": {"about": "Its own lines are of a hole on one atom near the clean slab's middle, which is only 5 Å under its outermost atoms, moved by their initial-state shifts to the mean of that element's atoms there.", "binding_energy_eV": {"Hf 4f7/2": {"r²SCAN": 21.39, "HSE06": 21.39, "PBEsol": 21.0}, "O 1s": {"r²SCAN": 535.3, "HSE06": 535.31, "PBEsol": 535.4}}, "standard_deviation_of_those_atoms'_levels_in_r²SCAN_eV": {"Hf": 0.03, "O": 0.16}, "electronic_permittivity_in_the_slab's_middle_in_r²SCAN": 4.3, "change_of_the_vacuum_level_from_the_clean_face's_in_r²SCAN_eV": -0.65}, "lines": [{"line": "N 1s", "atom": "N1", "which_is": "N in NH3, bonded to 3 H, and to Hf of the surface", "atoms_like_it_with_itself": 1, "bond_lengths_ang": {"H": [1.01, 1.02, 1.02], "surface Hf": [2.37]}, "hydrogen_bonds": ["donated to O, 2.23 Å from the H"], "height_over_the_clean_face's_outermost_heavy_atom_ang": 1.0, "binding_energy_eV": {"r²SCAN": 405.26, "HSE06": 405.31, "PBEsol": 405.16}, "shifts": [{"from": "free NH3's N bonded to 3 H", "eV": {"r²SCAN": -0.26, "HSE06": -0.21, "PBEsol": -0.36}, "initial-state_part_in_r²SCAN_eV": 1.66, "final-state_part_in_r²SCAN_eV": -1.92}], "in_r²SCAN": {"bader_charge_without_and_with_the_hole_e": [-1.3, null], "species'_gain_of_bader_electrons_with_the_hole": 0.18, "correction_for_the_hole's_images_already_included_eV": 3.25}}, {"line": "Hf 4f7/2", "atom": "Hf2", "which_is": "surface Hf bonded to 6 O, and to N of the species", "atoms_like_it_with_itself": 1, "bond_lengths_ang": {"O": [2.0, 2.06, 2.14, 2.16, 2.18, 2.25], "species N": [2.37]}, "height_over_the_clean_face's_outermost_heavy_atom_ang": -1.1, "binding_energy_eV": {"r²SCAN": 21.38, "HSE06": 21.37, "PBEsol": 20.99}, "shifts": [{"from": "the substrate's own line", "eV": {"r²SCAN": -0.01, "HSE06": -0.02, "PBEsol": -0.01}, "initial-state_part_in_r²SCAN_eV": -0.23, "final-state_part_in_r²SCAN_eV": 0.22}], "in_r²SCAN": {"bader_charge_without_and_with_the_hole_e": [2.63, 2.77], "correction_for_the_hole's_images_already_included_eV": 2.92}}], "agreement_of_the_functionals": {"shifts_whose_sign_they_agree_on": 1, "shifts_whose_sign_they_disagree_on": 0, "other_shifts_within_0.1_eV_of_zero_in_one_or_more": 1, "their_mean_span": "0.08 eV, or 57% of the shifts' mean size"}, "clean_face's_top_atoms'_binding_energies_in_r²SCAN_eV": ["Hf bonded to 6 O, 1.2 Å deep: 21.38", "Hf bonded to 7 O, 1.5 Å deep: 21.54"], "structure": {"about": "In Å, with z along the outward normal. The atoms with lines are numbered, and the rest of the species and the slab's nearest atoms follow.", "cell_ang": [[10.179, 0.0, 0.0], [0.0, 10.368, 0.0], [0.0, 0.0, 23.0]], "atoms": ["N1 0.00 0.00 0.00", "Hf2 -0.79 -0.90 -2.04", "H -0.35 0.96 -0.07", "H -0.45 -0.44 0.79", "H 1.00 0.04 0.16", "O -2.38 0.04 -1.27", "O 0.46 0.59 -2.71", "H 1.65 -1.43 -1.22", "O -1.34 -2.40 -3.46", "O -1.63 -2.53 -0.90", "O 1.05 -2.03 -1.70", "O -1.56 2.59 -0.98", "O -1.83 0.12 -3.76", "O 2.91 0.10 -1.23", "H -1.98 2.83 -0.15", "H -1.05 -3.20 -0.52", "H -3.45 -1.26 -1.31", "O 1.06 3.23 -1.64", "Hf 2.23 1.58 -2.44", "Hf -2.90 1.57 -2.43", "Hf -2.85 -3.58 -2.40", "Hf -0.25 1.21 -4.68", "O -4.08 -1.96 -1.65", "Hf -2.46 -1.41 -5.10"]}, "run_times": ["the ground state of a slab in VASP, in PBEsol and then r²SCAN and then HSE06, with its answer to a field (124 atoms): 2,714 s on 16 vCPUs (AMD EPYC).", "a core hole of a slab in VASP, in PBEsol and then r²SCAN and then HSE06, 2 runs (124 atoms): 1,363 to 1,679 s each on 16 vCPUs (AMD EPYC, Intel Xeon)."]}